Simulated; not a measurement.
{"formula": "Au2InGa", "space_group": "P2_1/m", "property": "Bader charges", "method": {"name": "r²SCAN, with Bader's analysis of the density", "program": "our DFT code", "known_error": "In our tests on over 100 crystals, our DFT code's and VASP's mean charges of an element differed by 0.01 e in the median, and by about 0.3 e at most, in perchlorates, where our DFT code's match a calculation with all the electrons."}, "notes": ["A Bader charge is not an oxidation state: in a salt it's usually smaller, and in an alloy it also counts how the atoms share the space.", "Our own script averages the atoms' charges, and gives any maximum of the density on a bond between two like atoms of a non-metal or metalloid to those atoms.", "Electrons between the atoms, as in an electride, count as an atom's unless the density has a maximum there.", "The values leave out spin–orbit coupling."], "structure": {"cell": {"a": 5.767, "b": 3.894, "c": 7.407, "beta": 109.3}, "sites": [["Au", "2e", 0.186, 0.25, 0.0093], ["Au", "2e", 0.197, 0.25, 0.5809], ["In", "2e", 0.7199, 0.25, 0.6775], ["Ga", "2e", 0.6594, 0.25, 0.1669]], "relaxed_in": "r²SCAN", "starting_structure": "a calculated one from the Alexandria database"}, "values": {"mean_charges_e": {"Au": -0.73, "In": 0.76, "Ga": 0.69}, "mean_basin_volumes_Å3": {"Au": 22.8, "In": 18.6, "Ga": 14.2}}, "ground_state": {"method": "r²SCAN", "program": "our DFT code", "energy_above_hull_meV_per_atom": 18, "magnetic_order": "none"}, "run_times": {"this_property": ["Our DFT code, r²SCAN single point with Bader charges (8 atoms, 560 k-points): 13 s on 16 vCPUs (AMD EPYC)."]}}